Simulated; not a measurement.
{"formula": "Sr2GaVO6", "space_group": "Fm-3m", "property": "refractive index and optical absorption", "method": {"name": "r²SCAN by independent particles, moved to HSE06's gap, without excitons, local fields, phonons or spin–orbit coupling", "program": "dft", "known_error": "In our tests on 54 crystals with direct gaps over 1.2 eV, it missed the refractive index measured below the gap by 3% on average, while Abbe numbers were about a quarter too high, and absorption near the edge was often only half the measured."}, "notes": ["The onsets share the error of HSE06's gap. In our tests on 25 oxides of early transition metals to which it gave 2 to 4 eV, HSE06 missed the measured gap, mostly an edge of absorption, by 0.4 eV on average, and was usually too wide.", "The remaining notes are on the crystal's structure and ground state.", "The gap in r²SCAN is typically 20 to 30% too narrow, by our tests."], "structure": {"cell": {"a": 7.692}, "sites": [["Sr", "8c", 0.25, 0.25, 0.25], ["Ga", "4a", 0, 0, 0], ["V", "4b", 0.5, 0.5, 0.5], ["O", "24e", 0.2562, 0, 0]], "relaxed_in": "r²SCAN", "starting_structure": "a calculated one from the Open Quantum Materials Database"}, "values": {"refractive_index_at_long_wavelengths": 2.32, "electronic_permittivity": 5.39, "refractive_index_at_589_nm": 2.49, "abbe_number": 9.3, "onset_of_direct_absorption_at_1_per_μm_eV": 2.99, "onset_above_band_gap_eV": 0.17, "onset_of_direct_absorption_at_10_per_μm_eV": 3.51, "direct_absorption_at_589_nm_per_μm": 0, "efficiency_of_an_ideal_solar_cell_0.5_μm_thick_by_direct_absorption_percent": 4.5}, "ground_state": {"method": "r²SCAN", "program": "dft", "energy_above_hull_meV_per_atom": 94, "magnetic_order": "none"}, "notes_on_the_results": {"notes": ["Every transition is moved up by 1.09 eV, which makes the least direct gap 2.90 eV, as in HSE06. The band gap in HSE06 is 2.81 eV, and without phonons nothing is absorbed between the two.", "The transition across r²SCAN's least direct gap, at X, is forbidden or nearly so: its Kane energy 2|p|²/m is under 0.01 eV. The first transition at that point whose mean Kane energy is 1 eV or more lies 0.98 eV higher.", "Up to 10 eV, the mean ε₂, smoothed by 0.1 eV, has peaks of 10 at 3.8 eV and 4.2 at 6.4 eV.", "Sunlight (AM1.5G) offers 3.0 mA/cm² above the band gap of 2.81 eV, of which a film 500 nm thick on a mirror, with no reflection at its front, absorbs 2.0 by direct transitions. With only the radiative loss of a perfect absorber with that gap, a film's efficiency would be 4.5%."]}, "run_times": {"this_property": ["HSE06 single point with band energies (10 atoms, 5×5×5 k-mesh, bands at 3 k-points): 13 s on 16 vCPUs (AMD EPYC).", "r²SCAN single point with independent-particle optics (10 atoms, 5×5×5 k-mesh, 83 bands, k·p interpolation between the k-points): 20 s on 4 vCPUs (AMD EPYC).", "r²SCAN single point with independent-particle optics (10 atoms, 5×5×5 k-mesh, 1 k-point for the optics, 30 empty bands): 7 s on 4 vCPUs (AMD EPYC).", "Together these used 5.3 vCPU-minutes."]}}